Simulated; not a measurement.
{"formula": "C13H10BrNO2", "space_group": "P-1", "property": "relaxed structure and formation energy", "method": {"name": "r²SCAN+rVV10", "program": "dft", "known_error": "On molecular and organic crystals with hydrogen in our tests, none with a Hubbard U, it put 14 formation energies 0.1 eV per atom below their measured enthalpies, and made volumes 5% too small, on average. Its competing phases and elements may have used any of our builds. Put on one zero, their energies agreed within 0.13 meV per atom in nine of ten, but about one magnetic run in fifty ended in another state."}, "notes": ["The hull is built from a list of measured and predicted phases of these elements, in the same method. Most of those were relaxed by a learned potential and then loosely by DFT, which in a few left the potential's cell as it was.", "The formation energy leaves out zero-point energy, which matters with so much hydrogen, and in our tests those of compounds rich in N–H bonds lay 0.06 to 0.19 eV per atom below their measured enthalpies.", "The cohesive energy is relative to free atoms, and not to free molecules.", "An organic compound can lie far above the hull and still keep, since its bonds change only over high barriers.", "The groups are judged by their atoms' distances, and leave out bonds to metals.", "A label such as C1 counts that element's sites, in the structure's order.", "The formation energy is relative to graphite, H₂ molecules, O₂ molecules, N₂ molecules and solid Br₂.", "Our list of phases has no other structure of this formula, so none was compared.", "In a crystal of molecules, the gap in r²SCAN+rVV10 was typically 35 to 45% narrower than by G₀W₀ in our tests."], "values": {"formation_energy_eV_per_atom": -0.161, "energy_above_hull_meV_per_atom": 234, "cohesive_energy_eV_per_atom": 5.18, "band_gap_eV": 2.29, "gap_is_direct": false, "least_direct_gap_eV": 2.34, "density_g_per_cm3": 1.77, "volume_Å3_per_atom": 10.17, "magnetic_order": "none", "covalent_groups_of_non_metals_per_formula_unit": {"C13H10BrNO2": 1}, "dimensions_of_bonding": 0, "is_polar": false, "nearest_neighbours_Å": {"H–O": 1.01, "H–N": 1.02, "C–H": 1.08, "C–O": 1.25, "C–N": 1.37, "C–C": 1.38, "C–Br": 1.9}, "neighbours": {"C1, C2, C7, C8, C9, C11, C12 and C13": "1 H at 1.08 to 1.09 Å and 2 C at 1.38 to 1.41 Å (C–C–C 118 to 122°)", "C3": "3 C (1 at 1.40, 1 at 1.43 and 1 at 1.46 Å)", "C4 and C5": "1 N at 1.37 to 1.40 Å and 2 C at 1.40 to 1.43 Å", "C6": "2 C at 1.38 and 1.39 Å (123° apart) and 1 Br at 1.90 Å", "C10": "2 O at 1.25 and 1.32 Å (121° apart) and 1 C at 1.46 Å", "H1": "1 N at 1.02 Å, facing 1 O at 1.83 Å (N–H···O 136°)", "H2, H3, H4, H5, H6, H7, H8 and H10": "1 C at 1.08 to 1.09 Å", "H9": "1 O at 1.01 Å, facing 1 O at 1.58 Å (O–H···O 175°)", "O1": "1 C at 1.25 Å", "O2": "1 H at 1.01 Å and 1 C at 1.32 Å", "N": "1 H at 1.02 Å and 2 C at 1.37 and 1.40 Å (C–N–C 129°)", "Br": "1 C at 1.90 Å"}, "lowest_mixture_of_other_formulas": [{"formula": "C", "share_of_atoms": 0.463}, {"formula": "H2O", "space_group": "R-3", "share_of_atoms": 0.222, "formation_energy_eV_per_atom": -1.067, "structure_is_from": "the Materials Project"}, {"formula": "NH4Br", "space_group": "P-43m", "share_of_atoms": 0.222, "formation_energy_eV_per_atom": -0.6, "structure_is_from": "the Materials Project"}, {"formula": "CH4", "space_group": "I-43m", "share_of_atoms": 0.093, "formation_energy_eV_per_atom": -0.258, "structure_is_from": "the Materials Project"}], "energy_above_that_mixture_meV_per_atom": 234}, "structure": {"cell": {"a": 3.767, "b": 11.147, "c": 13.233, "alpha": 90.78, "beta": 90.58, "gamma": 98.86}, "sites": [["C", "2i", 0.0168, 0.0137, 0.2119], ["C", "2i", 0.0422, 0.4724, 0.7901], ["C", "2i", 0.0587, 0.9212, 0.28], ["C", "2i", 0.0788, 0.2017, 0.7465], ["C", "2i", 0.1126, 0.4183, 0.698], ["C", "2i", 0.1064, 0.5977, 0.7992], ["C", "2i", 0.1586, 0.0111, 0.8795], ["C", "2i", 0.2377, 0.4921, 0.6172], ["C", "2i", 0.2392, 0.6724, 0.721], ["C", "2i", 0.246, 0.9544, 0.3755], ["C", "2i", 0.2603, 0.2245, 0.8399], ["C", "2i", 0.299, 0.1312, 0.9044], ["C", "2i", 0.3006, 0.6174, 0.6291], ["H", "2i", 0.0493, 0.7366, 0.3888], ["H", "2i", 0.0676, 0.5817, 0.1472], ["H", "2i", 0.127, 0.1061, 0.2329], ["H", "2i", 0.1874, 0.9384, 0.9307], ["H", "2i", 0.2844, 0.4497, 0.5454], ["H", "2i", 0.2924, 0.77, 0.7303], ["H", "2i", 0.3782, 0.3164, 0.8603], ["H", "2i", 0.4436, 0.1527, 0.9752], ["H", "2i", 0.504, 0.0849, 0.4549], ["H", "2i", 0.4026, 0.6741, 0.5666], ["O", "2i", 0.2826, 0.8798, 0.443], ["O", "2i", 0.3763, 0.0704, 0.3873], ["N", "2i", 0.043, 0.293, 0.6809], ["Br", "2i", 0.0085, 0.3309, 0.0763]], "relaxed_in": "r²SCAN+rVV10", "before_relaxation": {"source": "a measured one from the Crystallography Open Database", "space_group": "P-1", "cell": {"a": 3.87, "b": 11.19, "c": 13.287, "alpha": 90.58, "beta": 91.09, "gamma": 98.17}, "sites": [["C", "2i", 0.0105, 0.0089, 0.2128], ["C", "2i", 0.0363, 0.4757, 0.7886], ["C", "2i", 0.0583, 0.9198, 0.278], ["C", "2i", 0.0727, 0.2021, 0.7462], ["C", "2i", 0.099, 0.4188, 0.6983], ["C", "2i", 0.1064, 0.5978, 0.7972], ["C", "2i", 0.1689, 0.0163, 0.8773], ["C", "2i", 0.2412, 0.4944, 0.6191], ["C", "2i", 0.2453, 0.6718, 0.7218], ["C", "2i", 0.2476, 0.9528, 0.3752], ["C", "2i", 0.2571, 0.2249, 0.8352], ["C", "2i", 0.2941, 0.1334, 0.902], ["C", "2i", 0.3138, 0.6143, 0.6328], ["H", "2i", 0.02, 0.7361, 0.3813], ["H", "2i", 0.0553, 0.5708, 0.1561], ["H", "2i", 0.1022, 0.0901, 0.2296], ["H", "2i", 0.205, 0.953, 0.9216], ["H", "2i", 0.2851, 0.4594, 0.556], ["H", "2i", 0.2916, 0.7571, 0.73], ["H", "2i", 0.3613, 0.305, 0.8512], ["H", "2i", 0.4073, 0.1521, 0.9654], ["H", "2i", 0.413, 0.1087, 0.4377], ["H", "2i", 0.4163, 0.6618, 0.5794], ["O", "2i", 0.2926, 0.8782, 0.442], ["O", "2i", 0.3689, 0.0668, 0.3856], ["N", "2i", 0.0275, 0.2958, 0.6803], ["Br", "2i", 0.0032, 0.3293, 0.0773]]}}, "measured": ["Measured at 85 K: a = 3.870 Å, b = 11.190 Å, c = 13.287 Å, α = 90.58°, β = 91.09° and γ = 98.17° (Crystal Growth & Design, 2015; COD 4513344). The relaxed volume is 3.6% smaller. In the measured cell, the relaxed fractional coordinates put every atom but H within 0.09 Å of its measured place, and every H within 0.53 Å. A measured place of H is often rough, above all where it was found with X-rays, which hardly see H and put it too near the atom that it is bonded to."], "notes_on_the_results": {"notes": ["DFT reaches this structure both by itself and after a learned potential has taken the relaxation's first steps. No distortion of lower symmetry was looked for, except any that an order of spins or orbitals brings, so the crystal may be unstable against one.", "The strongest bonds, judged by their lengths, form separate C₁₃H₁₀O₂NBr groups, and the shortest contact between those is H–O at 1.58 Å. Between atoms other than H it is O–O at 2.59 Å.", "No moments survive from a start with parallel spins.", "The band gap is indirect, from the zone-boundary point k = (0, 0.5, −0.5) to the zone-boundary point k = (−0.5, 0.5, 0.5). The least direct gap lies at the zone-boundary point k = (0, 0.5, 0). Here k is in the reciprocal axes of the conventional cell."]}, "run_times": {"relaxation_and_ground_state": ["The learned potential PET-MAD, first guess at the structure, which DFT may not use (54 atoms): 44 s on 4 vCPUs (AMD EPYC).", "r²SCAN+rVV10 single point, 2 runs (54 atoms, spin-polarised): 16 s (20 k-points) and 24 s (16 k-points) on 16 vCPUs (Intel Xeon).", "r²SCAN+rVV10 relaxation, 4 runs (54 atoms): from 10 s (20 k-points, 2 steps) to 35 s (16 k-points, 13 steps) on 16 vCPUs (Intel Xeon), summing to 97 s.", "r²SCAN+rVV10 single point with band energies, 2 runs (54 atoms, 20 k-points): 37 s (bands at 86 k-points) and 40 s (bands at 66 k-points) on 16 vCPUs (Intel Xeon).", "Together these used 60 vCPU-minutes."]}}